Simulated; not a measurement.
{"formula": "ThRu4P12", "space_group": "Im-3", "property": "surface energy and band edges", "of": {"face": "(1 0 0)", "terminations": ["4 P, with 4 Ru at 0.86 Å beneath it as cut", "ThP4, with 4 P at 1.16 Å beneath it as cut"]}, "method": {"name": "r²SCAN on a slab, with HSE06 for the band edges that are marked so", "program": "dft", "known_error": "We haven't tested such a face's values against measurement."}, "notes": ["The surface stress is rough: in our test on one face of a metal, it went from 0.8 to 1.9 N/m with the mesh and the thickness.", "The cut breaks 6.1 P–P (2.33 Å), 6.1 Ru–P (2.35 Å) and 6.1 Th–P (3.10 Å) bonds per nm², besides 6.1 Th–Ru (3.50 Å) contacts, for the two new faces together.", "The slab's two sides differ, so its energy and stress are their means, and any pair of numbers is in the order of the terminations.", "The slab is bare and stoichiometric. A learned potential (PET-OMat) chose its cut and starting positions, from which r²SCAN relaxed it, with its middle held. A reconstruction may have been missed.", "The values leave out spin–orbit coupling."], "caution": "Some of these results are doubtful; see the notes after them.", "structure": {"cell": {"a": 8.074}, "sites": [["Th", "2a", 0, 0, 0], ["Ru", "8c", 0.25, 0.25, 0.25], ["P", "24g", 0, 0.144, 0.3557]], "relaxed_in": "r²SCAN", "starting_structure": "a calculated one from the Materials Project", "slab": {"atoms": 85, "thickness_A": 20.2, "surface_cell": {"a": 8.07, "b": 8.07, "gamma": 90.0}}}, "values": {"mean_surface_energy_J_per_m2": 1.45, "ionisation_energy_eV": null, "electron_affinity_eV": null, "mean_tensile_surface_stress_averaged_over_directions_N_per_m": 0.4, "outer_atoms_move_out_from_slab_middle_A": [{"P": -0.18}, {"Th": -0.34, "P": 0.07}]}, "ground_state": {"method": "r²SCAN", "program": "dft", "energy_above_hull_meV_per_atom": 0, "magnetic_order": "none"}, "notes_on_the_results": {"notes": ["Once relaxed, the slab seems to have an electric field inside, which tilts its levels from one face to the other. So its levels are unreliable, and aren't given as values.", "The slab has no gap, because its faces have states of their own or charge passes between them. Moments or a larger reconstruction could open a gap and lower the energy.", "The remaining notes are on the crystal's structure and ground state.", "In r²SCAN, a gap as narrow as this crystal's is often half the real one, or less."]}, "run_times": {"this_property": ["The learned potential PET-OMat, first guess at the structure, which DFT may not use (17 atoms): 8 s on 4 vCPUs (AMD EPYC).", "The learned potential PET-OMat, screening and relaxations of candidate slabs, 4 runs: from 53 s (at most 128 atoms, 1 face) to 3.0 min (at most 128 atoms, 7 faces) on 16 vCPUs (AMD EPYC), summing to 8.4 min.", "r²SCAN single point, 30 runs: from 9 s (51 atoms, 9 k-points, cell with vacuum) to 10 min (102 atoms, 40 k-points, cell with vacuum) on 16 vCPUs, summing to 89 min.", "r²SCAN single point, 3 runs: from 43 s (17 atoms, 150 k-points) to 50 s (17 atoms, 144 k-points) on 4 vCPUs (Intel Xeon), summing to 2.3 min.", "r²SCAN relaxation in a fixed cell, 15 runs (cell with vacuum): from 33 s (51 atoms, 9 k-points, 6 steps) to 9.7 min (102 atoms, 24 k-points, 7 steps) on 16 vCPUs (Intel Xeon), summing to 50 min.", "HSE06 single point (17 atoms, 4×4×4 k-mesh): 21 s on 16 vCPUs (AMD EPYC).", "HSE06 single point with band energies (17 atoms, 4×4×4 k-mesh, bands at 2 k-points): 50 s on 16 vCPUs (AMD EPYC).", "r²SCAN single point with band energies, 2 runs (17 atoms, bands at 1 k-point): 15 s (4×4×4 k-mesh) and 16 s (5×5×5 k-mesh) on 4 vCPUs (Intel Xeon).", "HSE06 single point, 5 runs (cell with vacuum): from 1.8 min (34 atoms, 9 k-points) to 7.7 min (68 atoms, 6 k-points) on 16 vCPUs, summing to 24 min.", "Together these used 46 vCPU-hours.", "These runs were for 5 cuts of its faces together."]}}